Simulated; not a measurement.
{"formula": "MnWO4", "space_group": "P2/c", "property": "the thermal expansion, the Grüneisen parameter, and the volume and bulk modulus when warm", "method": {"name": "quasi-harmonic phonons, starting from the crystal as relaxed in r²SCAN+U (U = 1.7 eV on Mn and 3 eV on W)", "program": "The DFT code; the learned potential PET-OMat", "settings": {"functional": "PBEsol", "axes": false}, "run_in": "PBEsol", "by_quantity": ["bulk modulus: PBEsol, Reuss's bound at 300 K, on the crystal relaxed again in that", "Grüneisen parameter: PBEsol, quasi-harmonic to first order, at 300 K, on the crystal relaxed again in that", "heat capacity: PBEsol, quasi-harmonic to first order, at constant pressure, with the electrons' part, if any, at 300 K, on the crystal relaxed again in that", "linear thermal expansion: PBEsol, quasi-harmonic to first order, at 300 K, on the crystal relaxed again in that; a mean over directions", "mean linear thermal expansion: PBEsol, quasi-harmonic to first order, on the crystal relaxed again in that; a mean over directions"], "in_general": "Phonons at a few wavevectors are calculated with the crystal pulled and pushed, after relaxing it in the chosen functional. Grüneisen's relation gives the expansion, at the volume of 0 K. Further anharmonicity and magnetic disorder are left out. For 50 simple crystals at 300 K, PBEsol and r²SCAN were typically 5–10% off measurement, and one time in ten a quarter off (Adachi, 2009; Corruccini and Gniewek, 1961; others). The DFT code gives the forces and stresses. Our own scripts take the compliance and the phonons by finite differences, and sum over the modes. Learned potentials, on structures that they relaxed, usually guide the choice of wavevectors and swelling.", "caveats": ["Learned potentials only chose its wavevectors and screened its stability.", "This first-order formula was chosen here over the full quasi-harmonic one because it matched measured expansions better, and this crystal may have been among those compared."]}, "values": {"mean_linear_thermal_expansion_at_300_K_by_PBEsol_in_10⁻⁶/K": 8.6, "mean_linear_thermal_expansion_from_300_to_1000_K_by_PBEsol_in_10⁻⁶/K": 9.6, "mean_Grüneisen_parameter_at_300_K_by_PBEsol": 1.17, "thermal_pressure_coefficient_at_300_K_by_PBEsol_in_MPa/K": 3.33, "Reuss_bulk_modulus_at_300_K_by_PBEsol_in_GPa": "126.1 (and 132.7 at 0 K without vibrations)", "heat_capacity_at_constant_pressure_at_300_K_by_PBEsol_in_J/(K·mol_of_atoms)": 19.2, "volume_at_300_K_with_vibrations_by_PBEsol_in_Å³_per_atom": "11.2 (and 11.09 without them)", "mean_linear_thermal_expansion_at_300_K_in_the_full_quasi-harmonic_approximation_by_PBEsol_in_10⁻⁶/K": 9.0, "share_of_the_positive_part_of_the_expansion_at_300_K_that_modes_with_a_negative_Grüneisen_parameter_cancel_by_PBEsol_in_%": 0}, "structure": {"cell": {"a": 4.824, "b": 5.771, "c": 5, "beta": 91.1}, "sites": [["Mn", "2e", 0, 0.1816, 0.25], ["W", "2f", 0.5, 0.6799, 0.25], ["O", "4g", 0.2483, 0.1263, 0.6048], ["O", "4g", 0.2898, 0.3969, 0.0578]], "relaxed_in": "r²SCAN+U (U = 1.7 eV on Mn and 3 eV on W)", "starting_structure": "a measured one from the Crystallography Open Database"}, "notes_on_the_results": {"notes": ["Thermal expansion, quasi-harmonic to first order, in the DFT code with PBEsol, after relaxing the crystal again in that method, to 11.09 Å³ per atom. Its largest moment there is 3.83 μB, where r²SCAN+U gave 4.18. The phonons are frozen waves at one special wavevector, in a supercell of 48 atoms, with the crystal pulled and pushed by up to 0.8%. The wavevectors were chosen by the learned potential PET-OMat, which gives 6.8 × 10⁻⁶/K for the mean coefficient, on a structure that the potential relaxed and DFT didn't. In our tests such a set typically missed a denser one's mean coefficient by 1%, and one time in ten by 4%.", "At 300 K the mean linear coefficient is 8.6 × 10⁻⁶/K. The mean coefficient is 4.2 at 100 K, 7.3 at 200 K, 9.2 at 400 K, 9.5 at 500 K, 9.8 at 700 K, 9.9 at 1000 K and 10.0 at 1300 K, and averages 9.6 from 300 to 1000 K. The modes and the stiffness are kept as at 0 K, so a real crystal's coefficient usually rises further when hot.", "At 300 K the coefficient is the mean Grüneisen parameter, 1.17, times the heat capacity, 2.84 J/(K cm³), over three times the bulk modulus, 129.0 GPa by Reuss's bound, all at the volume that zero-point motion gives at 0 K. The first two multiply to the thermal pressure coefficient, by which the pressure rises at fixed volume: 3.33 MPa/K. The full quasi-harmonic approximation, which lets the crystal soften as it swells and here, as a simplification, takes each frequency as a straight line in the strain, gives 9.0 × 10⁻⁶/K, and in insulators tends to overshoot.", "The lowest third of the modes, at 154 cm⁻¹ on average and with 40% of their kinetic energy on W, have a Grüneisen parameter of 1.56, and add 4.7 × 10⁻⁶/K to the mean coefficient. For the middle third (313 cm⁻¹, 84% on O) those are 1.07 and 2.8, and for the highest (617 cm⁻¹, 95% on O) 0.63 and 1.0. In our test, a finer set of wavevectors typically moved such a parameter by under 0.1, but by up to 0.4, and a frequency by up to 6%. Modes with a negative Grüneisen parameter cancel under 1% of what the rest adds.", "Zero-point motion changes the static crystal's volume by +0.59%, and warming to 300 K by a further +0.47%, which makes 11.20 Å³ per atom. That takes the bulk modulus from the static crystal's 132.7 GPa to 126.1. The heat capacity at 300 K is 19.1 J/(K·mol of atoms) at constant volume, and 19.2 at constant pressure.", "The calculated modes' frequencies follow, in cm⁻¹ at the volume of 0 K, with each one's Grüneisen parameter under an even pressure in brackets. At q = (1/4, 1/2, −1/2): 89 (0.69), 97 (1.31), 105 (1.34), 126 (1.34), 129 (2.46), 136 (1.24), 155 (1.38), 157 (2.51), 207 (1.38), 208 (1.95), 213 (1.77), 221 (1.32), 223 (1.06), 255 (2.37), 255 (0.24), 269 (0.90), 295 (1.56), 296 (1.07), 322 (0.20), 338 (0.96), 356 (0.90), 365 (0.74), 382 (1.57), 398 (1.28), 437 (1.35), 446 (1.39), 504 (0.72), 507 (0.72), 578 (0.57), 599 (0.47), 644 (0.40), 662 (0.19), 706 (0.32), 752 (0.26), 769 (−0.07), 793 (0.03). Here q is in the reciprocal axes of the conventional cell.", "In DFT the crystal is stable at the wavevectors that were calculated, near the volume that zero-point motion gives it, and hasn't been tested elsewhere. It is stable throughout the zone in the learned potential PET-OMat, on a structure that the potential relaxed and DFT didn't. Left out are defects, melting and other changes of phase, and any anharmonicity beyond the modes' shift with strain. The spins keep their order at 0 K, so what its loss does to the volume, which makes Invar and other magnets shrink, is left out too."], "on_the_method": {"caveats": ["The wavevectors were chosen by the learned potential PET-OMat, which gives 6.8 × 10⁻⁶/K for the mean coefficient, on a structure that the potential relaxed and DFT didn't. In our tests such a set typically missed a denser one's mean coefficient by 1%, and one time in ten by 4%.", "For the middle third (313 cm⁻¹, 84% on O) those are 1.07 and 2.8, and for the highest (617 cm⁻¹, 95% on O) 0.63 and 1.0. In our test, a finer set of wavevectors typically moved such a parameter by under 0.1, but by up to 0.4, and a frequency by up to 6%."]}}, "run_times": {"this_calculation": ["PBEsol single point (24 atoms, 36 k-points, spin-polarised): 17 s on 4 vCPUs (Intel Xeon).", "PBEsol single point, 47 runs (spin-polarised): from 12 s (24 atoms, 90 k-points) to 5.5 min (48 atoms, 48 k-points) on 16 vCPUs, summing to 53 min.", "PBEsol relaxation (24 atoms, 36 k-points, spin-polarised, 8 steps): 30 s on 16 vCPUs (Intel Xeon).", "The learned potential PET-OMat, relaxation, and quasi-harmonic phonons in supercells (12-atom unit cell): 54 s on 4 vCPUs (AMD EPYC).", "Together these used 14 vCPU-hours."]}}